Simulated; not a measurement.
{"title": "Zr dissolved in Ti₅Si₃", "series": ["Guests in Ti₅Si₃, on the Si site", "Guests in Ti₅Si₃, on the Ti site", "Zr in silicides, on a metal's site", "Zr in silicides, on a non-metal's site"], "method": "Plane-wave PAW DFT in our DFT code, in a neutral periodic cell of the ideal crystal, of fixed size, at 0 K, with no zero-point energy or spin–orbit coupling. The learned potential PET-OMat-S 1.0 proposed starting structures, and gives none of the values. r²SCAN relaxed them with quicker settings: a 2×2×2 k-mesh, a smearing of 0.2 eV, coarser grids, larger cores for a host's late metals, and plane waves that fade out around 390 eV. r²SCAN's energies are single points at those structures, on a 5×5×5 mesh (interpolated from a coarser one) with that cutoff at 390 eV and a search for lower electronic and magnetic states, and are extrapolated from a smearing of 0.1 eV to none. PBEsol, RPBE and optB86b-vdW gave single points on the coarse mesh, with spin only where r²SCAN has moments and with those structures stretched to each one's own lattice, and take r²SCAN's correction for the mesh.", "definitions": "A solution energy is that of putting one guest atom in the crystal, and is positive where that costs energy. The guest comes from hexagonal close-packed Zr. A removed host atom goes to a reservoir at either of two limits. Each is where the host meets that pure element (hexagonal close-packed Ti; diamond-cubic Si) or, if that comes first, where the other element's vacancies cost nothing. Each method has its own limits, which are named as in r²SCAN. These are outer bounds, which ignore antisites, the host's other compounds and any that the guest would form. A relaxation volume is by how much the defect would swell the crystal at a fixed shape (which the bulk modulus also assumes), from the cell's pressure. The strain energy is roughly what that swelling would take off the solution energy, and hasn't been taken off. A route's highest saddle includes the making of any vacancy, and so is its activation energy in equilibrium, along its easiest direction. Routes and sites that aren't listed aren't compared, and may be lower.", "known_errors": "These solution energies haven't been checked against measurements. In compounds, activation energies were on average 51% off the measured ones, and 9 of 10 were too high. That misses our mark for the values. In tests, a final mesh 1.6 times as dense moved 9 solution energies by 0.03 eV on average (0.9% of their size, and 0.06 eV at most). Cells of twice the size moved 15 solution energies by 0.05 eV on average (1.4% of their size, and 0.19 eV at most). VASP in our DFT code's place moved 9 solution energies by 0.01 eV on average (0.3% of their size, and 0.03 eV at most).", "doubts": ["Some of these results are doubtful; see the notes after them."], "host": {"name": "Ti₅Si₃", "structure": "Mn₅Si₃ type", "space_group": "P6_3/mcm (193)", "r²SCAN lattice constants, Å": [7.444, 7.444, 5.113], "r²SCAN bulk modulus, GPa": 148, "supercell": "144 sites, at least 12.89 Å from their images", "formation energy, eV per atom": {"r²SCAN": -0.81, "PBEsol": -0.84, "RPBE": -0.75, "optB86b-vdW": -0.78}, "r²SCAN chemical potentials, in eV from the pure elements'": {"Ti-rich": {"Ti": 0.0, "Si": -2.17}, "Si-rich": {"Ti": -1.3, "Si": 0.0}}}, "sites": {"on the Ti site": {"solution energy, eV": {"against pure Ti": {"r²SCAN": -0.1, "PBEsol": -0.11, "RPBE": -0.13, "optB86b-vdW": -0.12}, "Ti-rich": {"r²SCAN": -0.1, "PBEsol": -0.11, "RPBE": -0.13, "optB86b-vdW": -0.12}, "Si-rich": {"r²SCAN": -1.41, "PBEsol": -1.45, "RPBE": -1.33, "optB86b-vdW": -1.36}}, "agreement": "r²SCAN, PBEsol, RPBE and optB86b-vdW put its value against pure Ti from -0.13 to -0.10 eV, a spread of 30% of r²SCAN's value.", "in r²SCAN": {"guest's nearest atoms' distances, Å": {"Si": [2.63, 2.63, 2.77, 2.84, 2.85], "Ti": [3.17, 3.17, 3.17, 3.17, 3.18, 3.18, 3.18, 3.18, 3.18, 3.19]}, "guest's moment, μB": 0.0, "relaxation volume, Å³": 5.9, "those distances in the perfect crystal, Å": {"Si": [2.56, 2.56, 2.66, 2.77, 2.77], "Ti": [3.12, 3.12, 3.12, 3.12, 3.16, 3.16, 3.16, 3.16, 3.23, 3.23]}, "guest's distance from the site, Å": 0.09, "largest move of a host atom, Å": 0.08, "strain energy of the fixed cell, eV": 0.01, "atoms around the guest (x y z from it, Å)": "Si 2.10 1.57 0.00; Si -2.42 -1.04 0.00; Si 1.39 -2.40 0.00; Si 0.57 -0.99 -2.60; Si 0.57 -0.99 2.60; Ti -1.84 -0.09 2.58; Ti -1.84 -0.10 -2.58; Ti 1.00 1.54 -2.58; Ti 1.00 1.54 2.58; Ti -0.89 -2.77 -1.28; Ti 2.84 -0.61 -1.28; Ti -0.89 -2.77 1.28; Ti 2.84 -0.61 1.28; Ti 0.08 3.18 0.00; Ti -2.80 1.53 0.00", "each Wyckoff site's energy over the lowest, with the quicker settings, eV": [["4d", 0.89], ["6g", 0.0]]}}, "on the Si site": {"solution energy, eV": {"against pure Si": {"r²SCAN": 4.26, "PBEsol": 4.1, "RPBE": 3.96, "optB86b-vdW": 3.9}, "Ti-rich": {"r²SCAN": 2.09, "PBEsol": 1.86, "RPBE": 1.96, "optB86b-vdW": 1.83}, "Si-rich": {"r²SCAN": 4.26, "PBEsol": 4.1, "RPBE": 3.96, "optB86b-vdW": 3.9}}, "agreement": "r²SCAN, PBEsol, RPBE and optB86b-vdW put its value against pure Si from 3.90 to 4.26 eV, a spread of 8% of r²SCAN's value.", "in r²SCAN": {"guest's nearest atoms' distances, Å": {"Ti": [2.66, 2.66, 2.66, 2.66, 2.71, 2.71, 2.79, 2.95, 2.95], "Si": [2.86, 2.86]}, "guest's moment, μB": 0.04, "relaxation volume, Å³": 10.9, "those distances in the perfect crystal, Å": {"Ti": [2.56, 2.56, 2.63, 2.63, 2.63, 2.63, 2.66, 2.77, 2.77], "Si": [3.02, 3.02]}, "guest's distance from the site, Å": 0.16, "largest move of a host atom, Å": 0.29, "strain energy of the fixed cell, eV": 0.02, "atoms around the guest (x y z from it, Å)": "Ti 1.60 1.68 1.30; Ti 1.60 1.68 -1.30; Ti -2.26 -0.55 -1.30; Ti -2.26 -0.55 1.30; Ti 2.48 -1.09 0.00; Ti -0.30 -2.70 0.00; Ti -1.40 2.41 0.00; Si -0.72 1.24 2.48; Si -0.72 1.24 -2.48; Ti 0.63 -1.10 -2.66; Ti 0.63 -1.10 2.66"}}}, "compared": {"Ti-rich": {"lowest of these sites": {"r²SCAN": "Ti site", "PBEsol": "Ti site", "RPBE": "Ti site", "optB86b-vdW": "Ti site"}, "each route's highest saddle over the guest on its lowest site, eV": {"by Ti vacancies": {"r²SCAN": 5.78, "PBEsol": 5.88, "RPBE": 5.4, "optB86b-vdW": 5.6}}}, "Si-rich": {"lowest of these sites": {"r²SCAN": "Ti site", "PBEsol": "Ti site", "RPBE": "Ti site", "optB86b-vdW": "Ti site"}, "each route's highest saddle over the guest on its lowest site, eV": {"by Ti vacancies": {"r²SCAN": 4.48, "PBEsol": 4.54, "RPBE": 4.2, "optB86b-vdW": 4.36}}}}, "notes_on_the_results": {"doubts": ["The route by Ti vacancies has doubts, which its own record lists."]}, "run_times": ["r²SCAN relaxation of the perfect supercell, in our DFT code (144 atoms): 132 s on 16 vCPUs (AMD EPYC).", "r²SCAN single points at the full cutoff, on the fine mesh with a search for lower electronic states, and on the coarse mesh, in our DFT code, 3 runs (144 atoms): 1,320 to 4,600 s each on 32 vCPUs (AMD EPYC, Intel Xeon).", "single points in PBEsol, RPBE, optB86b-vdW, in our DFT code, 3 runs (144 atoms): 230 to 5,391 s each on 8 vCPUs (AMD EPYC, Intel Xeon).", "relaxations of a reference crystal or molecule in each functional, in our DFT code, 8 runs (2 to 16 atoms): 5 to 34 s each on 8 vCPUs (AMD EPYC).", "a search for single sites' forms with the learned potential PET-OMat-S 1.0, which only proposes structures, 2 runs (144 atoms): 51 to 107 s each on 4 vCPUs (AMD EPYC).", "r²SCAN relaxations of one site, in our DFT code, 2 runs (144 atoms): 166 to 237 s each on 8 vCPUs (AMD EPYC)."]}